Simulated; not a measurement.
{"formula": "Ca2TaMoO6", "space_group": "P2_1/m", "property": "Bader charges", "method": {"name": "r²SCAN+U (U = 2.7 eV on Mo), with Bader's analysis of the density", "program": "our DFT code", "known_error": "In our tests on over 100 crystals, our DFT code's and VASP's mean charges of an element differed by 0.01 e in the median, and by about 0.3 e at most, in perchlorates, where our DFT code's match a calculation with all the electrons."}, "notes": ["A Bader charge is not an oxidation state: in a salt it's usually smaller, and in an alloy it also counts how the atoms share the space.", "Our own script averages the atoms' charges, and gives any maximum of the density on a bond between two like atoms of a non-metal or metalloid to those atoms.", "The values leave out spin–orbit coupling.", "The remaining notes are on the crystal's structure and ground state.", "The gap in r²SCAN+U may be too narrow, but a U on Mo or W can also open a gap in a crystal that is really a metal.", "r²SCAN+U can choose the wrong magnetic order, or give one to a crystal that really has none."], "structure": {"cell": {"a": 5.491, "b": 7.855, "c": 5.685, "beta": 90.17}, "sites": [["Ca", "2e", 0.0096, 0.25, 0.5454], ["Ca", "2e", 0.489, 0.25, 0.062], ["Ta", "2a", 0, 0, 0], ["Mo", "2d", 0.5, 0, 0.5], ["O", "2e", 0.6088, 0.25, 0.4551], ["O", "2e", 0.9064, 0.25, 0.9672], ["O", "4f", 0.1874, 0.0508, 0.287], ["O", "4f", 0.2911, 0.0492, 0.8103]], "relaxed_in": "r²SCAN+U (U = 2.7 eV on Mo)", "starting_structure": "a calculated one from the Materials Project"}, "values": {"mean_charges_e": {"Ca": 1.6, "Ta": 2.97, "Mo": 1.98, "O": -1.36}, "mean_basin_volumes_Å3": {"Ca": 11.6, "Ta": 9.0, "Mo": 12.1, "O": 13.1}}, "ground_state": {"method": "r²SCAN+U", "program": "our DFT code", "energy_above_hull_meV_per_atom": 0, "magnetic_order": "antiferromagnetic"}, "run_times": {"this_property": ["Our DFT code, r²SCAN+U single point with Bader charges (40 atoms, 90 k-points, spin-polarised): 54 s on 16 vCPUs (AMD EPYC)."]}}